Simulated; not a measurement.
{"formula": "CsCN7", "space_group": "P2_12_12_1", "property": "second-order optical susceptibility", "method": {"name": "r²SCAN perturbation theory to third order, for the electrons at low frequency with the ions held", "program": "The DFT code, with our own scripts for the figures over directions", "known_error": "In our tests on 17 crystals with gaps over 1.5 eV in r²SCAN, a main entry was typically 15% from the one measured with infrared light and at worst 3 times it, in NaNO₂, and small entries were far rougher."}, "notes": ["The response has local fields but no excitons, and keeps r²SCAN's own gap, which is about 3.7 eV on its k-mesh, though a mesh can miss the band edges.", "d is half of χ⁽²⁾, in Voigt's notation with x, y and z along a, b and c. Symmetry, and Kleinman's at low frequency, gives the entries that aren't listed, and all change sign in the inverted crystal.", "A powder's d is Kurtz and Perry's root mean square over orientations, which ignores phase matching. The largest d is a size, without its sign.", "Miller's ratio is the powder's d over the cube of the mean linear susceptibility.", "The remaining notes are on the crystal's structure and ground state.", "The gap in r²SCAN is typically 20 to 30% too narrow, by our tests."], "structure": {"cell": {"a": 4.32, "b": 7.229, "c": 18.715}, "sites": [["Cs", "4a", 0.0808, 0.1415, 0.1723], ["C", "4a", 0.1746, 0.8425, 0.887], ["N", "4a", 0.0409, 0.0413, 0.4761], ["N", "4a", 0.0439, 0.4273, 0.9874], ["N", "4a", 0.0462, 0.0018, 0.8663], ["N", "4a", 0.0767, 0.6974, 0.8495], ["N", "4a", 0.1087, 0.1801, 0.4416], ["N", "4a", 0.1259, 0.2712, 0.6968], ["N", "4a", 0.1442, 0.4505, 0.6868]], "relaxed_in": "r²SCAN", "starting_structure": "a measured one from the Crystallography Open Database"}, "values": {"powder_d_pm_per_V": 0.64, "largest_d_with_pump_and_harmonic_polarised_alike_pm_per_V": 0.88, "light_polarised_for_that_d": "at θ = 55° from z and φ = 45° from x", "d_pm_per_V": {"d14": -0.76}, "refractive_indices_for_light_polarised": {"along a": 1.542, "along b": 1.613, "along c": 1.642}, "miller_ratio_pm_per_V": 0.17}, "ground_state": {"method": "r²SCAN", "program": "dft", "energy_above_hull_meV_per_atom": 363, "magnetic_order": "none"}, "run_times": {"this_property": ["r²SCAN DFPT Raman tensors and χ⁽²⁾ with their ground state (36 atoms, 12 k-points, further k-points of its own for the field's response): 2.2 min on 16 vCPUs (AMD EPYC)."]}}